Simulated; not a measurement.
{"property": "formation energy and charge levels of a defect in a 2D semiconductor or insulator", "host": "monolayer SnO (litharge type)", "formula": "SnO", "defect": "O on a site of Sn", "symbol": "O_Sn", "series": ["Atoms on a site of Sn, in monolayer SnO, with what is put in changing", "Monolayers with O on the site of a cation, with the host changing"], "method": "Plane-wave PAW DFT in our DFT code, on a free-standing monolayer that repeats only in its plane, with no symmetry and no vibrations. r²SCAN+rVV10 made 82 rough relaxations in a cell of 64 sites at one k-point, from different sites, remade bonds, random moves and net spins, and from the lowest neutral shapes among 120 relaxations in the learned potential PET-MAD and in another. r²SCAN+rVV10 relaxed the lowest few at each charge in the main cell of 100 sites at Γ, and HSE06, which has no dispersion here, relaxed the lowest few of those, and each charge's shape at the next. r²SCAN+rVV10 also tried HSE06's lowest. rev-vdW-DF2 relaxed only r²SCAN+rVV10's lowest, or failing that HSE06's. Each of these three functionals has its own lattice, which is held. Forces were brought under 0.025 eV/Å. The charges from −2 to +2 were tried. The screened hybrid is a single point on HSE06's structure. It is r²SCAN with a share of exact exchange that follows the sheet's calculated screening, from 21% at short range to 100% at long range. Spin–orbit coupling is only in the values that name it, which are single points with any moment along the normal. Each listed charge's lowest state in the main cell was tested by our DFT code's search for lower electronic states. A charged cell is corrected to a lone defect by our own form of the dielectric-slab correction (after Komsa and others, Phys. Rev. X 4, 031044), with r²SCAN+rVV10's static polarisabilities and the far atoms' potentials.", "lab_check_and_known_error": "This kind missed its lab check for levels, sites and ionisation energies, and passed it for the type of doping. The levels were measured by tunnelling in Mo and W dichalcogenides on substrates, while these sheets are free, and are themselves uncertain by 0.1 to 0.35 eV. With spin–orbit shifts added, HSE06's one-electron levels missed 21 measured depths by 0.30 eV on average (14% of the gap, against a mark of 10%), mostly by being shallower, and ordered 87% of clearly different pairs rightly. Its charge transition levels missed 12 by 0.29 eV (15%), the screened hybrid's by 0.27 (14%), and both ordered only 55% rightly. HSE06 had the measured type of doping in 24 of 26 cases, and the site, shape or spin in 10 of 14, some of them measured on thicker crystals, and two hosts' ionisation energies missed by 3% on average. Before doubtful measurements were set aside those were 25 of 29, 10 of 15 and, for three hosts, 6%. No formation energy was checked against a measurement. In r²SCAN+rVV10, and mostly in Mo and W dichalcogenides, a cell about twice as large moved formation energies and levels by 0.02 eV on average (under 1% of the mean energy or gap), though a shallow carrier's can move by 0.2. In that functional VASP repeated 49 formation energies to 0.02 eV on average (0.7% of their mean size), and 99 levels to under 0.01 eV (0.3% of the gap). In 59 cases from across this kind, a search with three times the starts found an HSE06 state that was over 0.1 eV lower (4% of a typical gap) at 10 of 195 charges, by up to 0.85 eV, though at none in a Mo or W dichalcogenide.", "definitions": "A defect counts as named while its guests stay near their sites and no other atom leaves its own by most of a bond. Other defects of the same atoms, such as swaps, weren't searched in full. Charge transition levels are thermodynamic, between the lowest shapes and spins found at each charge, and include the weakly screened energy of charging a sheet in vacuum. Of the band gaps, only the screened hybrid's and G₀W₀'s have that energy too, so a level just beyond another method's edge (a negative depth) can be inside a free sheet's gap. The screened hybrid's depths can be a few tenths of an eV too large, as its gap is mostly wider than G₀W₀'s and lacks spin–orbit coupling. A substrate or a dielectric would narrow the gap, and make donors and acceptors shallower. A carrier spreads over the cell if its mean weight on the outer half of the atoms is over 60% of that on all. A charge that is only such a carrier isn't counted, and a method that doesn't hold a charge has no value for its levels. A defect that is positive at mid-gap acts as a donor, and one that is negative as an acceptor, while a neutral one may still be a deep trap. There two charges are given where a level lies within 0.1 eV, and a neutral defect's spread carrier counts as given up. The screening length is 2π times the in-plane polarisability. One-electron levels are Kohn–Sham eigenvalues above that method's valence band, aligned by the far atoms with no charge correction. They're among the ten bands on either side of the last filled one, less those that spread over the cell. Without spin or spin–orbit coupling each holds two electrons. HSE06's solid reservoirs have r²SCAN+rVV10's cells, which are scaled to its own minimum unless they hold layers, chains or molecules. In a limit that is rich in one of the host's elements, the monolayer sets the other's, and no further compound is considered. A method in which the monolayer is unstable against its elements has no such limits. Heights count from the bent sheet, and nearest atoms are in Å from the defect's middle, with z along the normal. Moments are Hirshfeld's. A small v is a vacancy.", "notes": ["The defects' structures include a slight distortion of the whole sheet.", "In HSE06 and r²SCAN+rVV10 neutral O_Sn is metastable, since the same atoms are lower as another defect, which is described at the end. No barrier between them was calculated, and no other neutral value is of that form.", "O_Sn(+1) bends or strains the whole cell, so its energy depends on the cell's size.", "In HSE06 the level to the charge +2 lies well inside the valence band, and isn't listed."], "host_values": {"lattice_constants_Å": {"HSE06": [3.778], "r²SCAN+rVV10": [3.755], "rev-vdW-DF2": [3.815]}, "bonds_in_HSE06_Å": {"Sn–O": [2.22]}, "band_gap_eV": {"HSE06": 3.99, "screened hybrid": 5.62, "r²SCAN+rVV10": 3.42, "rev-vdW-DF2": 3.05, "r²SCAN+rVV10 with spin–orbit coupling": 3.41, "G₀W₀ from r²SCAN, on HSE06's structure": 5.5}, "valence_band_from_the_vacuum_eV": {"HSE06": -6.1, "screened hybrid": -7.05, "r²SCAN+rVV10": -5.85, "rev-vdW-DF2": -5.58, "r²SCAN+rVV10 with spin–orbit coupling": -5.86}, "static_screening_length_in_r²SCAN+rVV10_Å": 35.6, "carriers_trapped_by_the_perfect_sheet": {"about": "In the same cells and methods, the sheet with no defect was searched for a pair of holes or of electrons that traps itself, from joined atoms and broken bonds, and in HSE06 for a single carrier, from a few distortions. A positive depth means that they are lower trapped than in the band, and a negative one that the state is metastable. No barrier to trapping was calculated, and none of this was checked against a measurement.", "states": [{"carriers": "an electron", "structure_in_HSE06": "Of the host's atoms, these have drawn apart: O–Sn from 2.22 to 3.40 Å (×2). The sheet bends by 0.2 Å across the cell. The largest moment is 0.62 μB, on Sn.", "transition": "(0/-1)", "below_the_conduction_band_eV": {"HSE06": 0.28, "screened hybrid": 0.99}}, {"carriers": "two electrons", "structure_in_HSE06": "Of the host's atoms, these have drawn together: Sn–Sn from 3.78 to 2.96 Å. Of the host's atoms, these have drawn apart: O–Sn from 2.22 to 3.37 Å (×2) and O–Sn from 2.22 to 3.41 Å (×2). The sheet bends by 0.2 Å across the cell.", "transition": "(0/-2)", "below_the_conduction_band_eV": {"HSE06": 0.14, "screened hybrid": 0.84, "r²SCAN+rVV10": -0.21}}, {"carriers": "a hole", "structure_in_HSE06": "No bond is made or broken. The largest moment is 0.52 μB, on Sn.", "transition": "(+1/0)", "above_the_valence_band_eV": {"HSE06": 0.01, "screened hybrid": 0.78}}, {"carriers": "two holes", "structure_in_HSE06": "One O lies 0.25 Å from the sheet's middle plane, with 1 O at 1.45 Å and 2 Sn at 2.18 and 2.20 Å. A site of O is empty, and around it Sn–Sn is 3.74, 3.85, 3.89, 4.02, 4.16 and 4.33 Å, against 3.54 and 3.78 Å in the perfect sheet. Of the host's atoms, these have drawn apart: O–Sn from 2.22 to 2.68 Å and O–Sn from 2.22 to 2.90 Å. The sheet bends by 0.3 Å across the cell.", "transition": "(+2/0)", "above_the_valence_band_eV": {"HSE06": -1.02, "screened hybrid": -0.39, "r²SCAN+rVV10": -1.55}}]}, "formation_energy_eV_per_formula_unit": {"HSE06": -2.35, "r²SCAN+rVV10": -2.63, "rev-vdW-DF2": -2.62}}, "formation_energy_when_neutral_eV": {"caution": "Some of these results are doubtful; see the notes after them.", "from O₂ gas and α-Sn": {"HSE06": 3.37, "r²SCAN+rVV10": 3.53, "rev-vdW-DF2": 3.46}, "Sn-rich": {"HSE06": 5.72, "r²SCAN+rVV10": 6.17, "rev-vdW-DF2": 6.08}, "O-rich": {"HSE06": 1.02, "r²SCAN+rVV10": 0.9, "rev-vdW-DF2": 0.83}, "notes_on_the_results": {"caution": ["At the charge 0 the same atoms were 3.7 eV lower as another defect, in HSE06, which isn't counted. The defect bends or strains the whole cell, so its energies depend on the cell's size, and a substrate would change them."]}}, "charge_with_the_Fermi_level_at_mid_gap": {"HSE06": "-1 or -2", "screened hybrid": "-1 or -2", "r²SCAN+rVV10": "-1", "rev-vdW-DF2": "-1"}, "charges_stable_within_the_gap": {"HSE06": [1, 0, -1, -2], "screened hybrid": [1, 0, -1, -2]}, "charge_transition_levels": [{"transition": "(+1/0)", "caution": "Some of these results are doubtful; see the notes after them.", "from_the_vacuum_eV": {"HSE06": -5.87, "screened hybrid": -6.0, "r²SCAN+rVV10": -5.92, "rev-vdW-DF2": -5.77, "r²SCAN+rVV10 with spin–orbit coupling": -5.93}, "above_the_valence_band_eV": {"HSE06": 0.23, "screened hybrid": 1.05, "r²SCAN+rVV10": -0.06, "rev-vdW-DF2": -0.18, "r²SCAN+rVV10 with spin–orbit coupling": -0.07}, "below_the_conduction_band_eV": {"HSE06": 3.76, "screened hybrid": 4.57, "r²SCAN+rVV10": 3.48, "rev-vdW-DF2": 3.23, "r²SCAN+rVV10 with spin–orbit coupling": 3.47}, "notes_on_the_results": {"caution": ["At the charge 0 the same atoms were 3.7 eV lower as another defect, in HSE06, which isn't counted."]}}, {"transition": "(0/-1)", "caution": "Some of these results are doubtful; see the notes after them.", "from_the_vacuum_eV": {"HSE06": -4.57, "screened hybrid": -4.86, "r²SCAN+rVV10": -4.75, "rev-vdW-DF2": -4.64, "r²SCAN+rVV10 with spin–orbit coupling": -4.76}, "above_the_valence_band_eV": {"HSE06": 1.53, "screened hybrid": 2.2, "r²SCAN+rVV10": 1.1, "rev-vdW-DF2": 0.94, "r²SCAN+rVV10 with spin–orbit coupling": 1.1}, "below_the_conduction_band_eV": {"HSE06": 2.46, "screened hybrid": 3.42, "r²SCAN+rVV10": 2.31, "rev-vdW-DF2": 2.11, "r²SCAN+rVV10 with spin–orbit coupling": 2.31}, "notes_on_the_results": {"caution": ["At the charge 0 the same atoms were 3.7 eV lower as another defect, in HSE06, which isn't counted."]}}, {"transition": "(-1/-2)", "caution": "Some of these results are doubtful; see the notes after them.", "from_the_vacuum_eV": {"HSE06": -4.1, "screened hybrid": -4.31, "r²SCAN+rVV10": -4.02, "rev-vdW-DF2": -3.92, "r²SCAN+rVV10 with spin–orbit coupling": -4.03}, "above_the_valence_band_eV": {"HSE06": 2.0, "screened hybrid": 2.75, "r²SCAN+rVV10": 1.83, "rev-vdW-DF2": 1.67, "r²SCAN+rVV10 with spin–orbit coupling": 1.83}, "below_the_conduction_band_eV": {"HSE06": 1.99, "screened hybrid": 2.87, "r²SCAN+rVV10": 1.59, "rev-vdW-DF2": 1.38, "r²SCAN+rVV10 with spin–orbit coupling": 1.58}, "notes_on_the_results": {"caution": ["At the charge -2 the same atoms were 1.6 eV lower as another defect, in r²SCAN+rVV10's rough search, which isn't counted."]}}], "agreement_of_the_methods": "HSE06, r²SCAN+rVV10 and rev-vdW-DF2 agree on the sign of the formation energy from the elements, and span 0.16 eV, or 5% of the largest. HSE06, screened hybrid, r²SCAN+rVV10 and rev-vdW-DF2 agree on its charge at mid-gap, though a level lies close to there. From the vacuum, the 4 functionals' (+1/0) levels span 0.23 eV, or 6% of HSE06's gap. From the vacuum, the 4 functionals' (0/-1) levels span 0.29 eV, or 7% of HSE06's gap. From the vacuum, the 4 functionals' (-1/-2) levels span 0.39 eV, or 10% of HSE06's gap.", "states": [{"charge": 1, "method": "HSE06", "net_spin_μB": 1, "structure": "One O lies 0.34 Å beyond the sheet's outer plane of atoms, with 1 O at 1.44 Å and 1 Sn at 2.04 Å. One O lies 1.47 Å along the normal and 0.53 Å sideways from a site of O, with 1 O at 1.44 Å and 2 Sn at 2.09 and 2.36 Å. From it, that site's other neighbours are 1 Sn at 2.74 Å. A site of Sn is empty, and around it O–O is 2.97 and 3.00 Å, against 2.67 Å in the perfect sheet. Those two sites are 2.22 Å apart. Of the host's atoms, these have drawn together: Sn–Sn from 3.78 to 2.89 Å. The sheet bends by 0.6 Å across the cell.", "largest_moments_μB": ["Sn 0.52", "O 0.10", "O 0.10", "O 0.08", "O 0.06"], "Bader_charges_e": ["O -0.63", "O -0.71"], "one_electron_levels_in_the_gap_eV": {"HSE06": ["2.08: up, empty, 62% on Sn, 37% on O", "3.91: up, empty, 69% on Sn, 31% on O", "1.35: down, empty, 64% on Sn, 36% on O", "2.08: down, empty, 62% on Sn, 37% on O", "3.92: down, empty, 69% on Sn, 31% on O"], "r²SCAN+rVV10 with spin–orbit coupling": ["0.64: empty", "1.31 (×2): empty", "3.34: empty"]}, "charge_correction_eV": 0.74, "nearest_atoms": ["O -0.04 0.66 1.85", "O 0.69 -0.57 1.92", "Sn 0.50 -1.48 0.04", "Sn 0.48 1.41 0.03", "O -1.47 -2.04 0.10", "Sn 3.01 -0.17 1.98", "O 2.50 1.38 0.58", "O 2.62 -1.73 0.50", "O -1.36 2.17 -0.38", "O -3.49 0.06 -0.45", "O 0.83 3.40 0.32", "O 0.68 -3.47 0.39", "Sn -1.53 3.69 1.15"], "next_states_found": [{"higher_by_eV": {"HSE06": 0.03}, "net_spin_μB": 1, "structure": "One O lies 0.93 Å along the normal and 0.60 Å sideways from a site of O, with 3 Sn at 2.07, 2.09 and 2.11 Å. One O lies 0.57 Å inwards and 1.36 Å sideways from a site of Sn, with 1 O at 1.42 Å and 1 Sn at 2.05 Å. From it, that site's other neighbours are 1 O at 3.24 Å. One O lies 0.79 Å along the normal and 0.80 Å sideways from a site of O, with 3 Sn at 1.94, 2.18 and 2.28 Å. From it, that site's other neighbours are 1 Sn at 3.76 Å. One O lies 0.93 Å along the normal and 0.67 Å sideways from a site of O, with 2 Sn at 1.93 and 2.08 Å. From it, that site's other neighbours are 1 Sn at 2.73 Å. One O lies 0.73 Å along the normal and 0.72 Å sideways from a site of O, with 3 Sn at 1.93, 2.20 and 2.31 Å. From it, that site's other neighbours are 1 Sn at 3.73 Å. Of the host's atoms, these have drawn apart: O–Sn from 2.22 to 2.80 Å and O–Sn from 2.22 to 2.85 Å. The sheet bends by 0.8 Å across the cell."}, {"higher_by_eV": {"HSE06": 1.0}, "net_spin_μB": 1, "structure": "One O lies 0.41 Å inwards and 0.51 Å sideways from a site of Sn, with 2 O at 1.41 Å. From it, that site's other neighbours are 2 O at 2.94 Å. Around a taken site of Sn, O–O has closed from 2.67 to 2.24 Å."}]}, {"charge": 0, "method": "HSE06", "net_spin_μB": 0, "structure": "One Sn lies 1.00 Å inwards and 0.51 Å sideways from a site of Sn, with 4 O at 2.03 (×3) and 2.12 Å and 2 Sn at 2.90 and 3.26 Å. One O lies 0.51 Å outwards and 1.36 Å sideways from a site of Sn, with 1 O at 1.44 Å and 1 Sn at 2.04 Å. From it, that site's other neighbours are 3 O at 2.98, 3.54 and 4.31 Å. One O lies 1.56 Å along the normal and 0.57 Å sideways from a site of O, with 1 O at 1.44 Å and 2 Sn at 2.09 and 2.35 Å. The sheet bends by 0.5 Å across the cell.", "Bader_charges_e": ["Sn +1.93", "O -0.62", "O -0.71"], "one_electron_levels_in_the_gap_eV": {"HSE06": ["0.13: filled, 59% on Sn, 41% on O", "2.11: empty, 62% on Sn, 38% on O"], "r²SCAN+rVV10 with spin–orbit coupling": ["0.17 (×2): filled", "1.36 (×2): empty"]}, "nearest_atoms": ["Sn 0.30 1.14 0.14", "O -0.14 0.35 1.97", "O 0.60 -0.88 1.99", "Sn 0.36 -1.76 0.11", "O -1.56 1.90 -0.14", "O 0.72 3.12 0.32", "O 2.36 1.11 0.64", "O -1.59 -2.35 0.21", "Sn 2.92 -0.44 2.00", "O 2.52 -1.98 0.51", "O -3.63 -0.27 -0.48", "Sn -1.61 3.55 1.23", "O 0.62 -3.76 0.37", "Sn 2.46 3.31 1.57"], "next_states_found": [{"higher_by_eV": {"HSE06": 0.03}, "net_spin_μB": 0, "structure": "One Sn lies 1.06 Å inwards and 0.54 Å sideways from a site of Sn, with 4 O at 2.01, 2.04, 2.08 and 2.14 Å and 1 Sn at 2.95 Å. One O lies 0.59 Å outwards and 1.22 Å sideways from a site of Sn, with 1 O at 1.43 Å and 1 Sn at 2.04 Å. From it, that site's other neighbours are 3 O at 2.96, 3.56 and 4.22 Å. One Sn lies 0.99 Å inwards and 0.48 Å sideways from a site of Sn, with 4 O at 2.04 (×2), 2.09 and 2.17 Å and 2 Sn at 2.95 and 3.29 Å. One O lies 0.82 Å along the normal and 0.74 Å sideways from a site of O, with 3 Sn at 2.08 (×2) and 2.12 Å. From it, that site's other neighbours are 1 Sn at 3.40 Å. One O lies 1.68 Å along the normal and 0.62 Å sideways from a site of O, with 1 O at 1.43 Å and 2 Sn at 2.09 and 2.39 Å. Of the host's atoms, these have drawn apart: O–Sn from 2.22 to 2.68 Å, O–Sn from 2.22 to 2.82 Å and O–Sn from 2.22 to 3.12 Å. The sheet bends by 0.5 Å across the cell."}]}, {"charge": -1, "method": "HSE06", "net_spin_μB": 1, "structure": "One O lies 0.15 Å inwards and 1.27 Å sideways from a site of Sn, with 1 O at 1.42 Å and 1 Sn at 2.06 Å. From it, that site's other neighbours are 3 O at 2.75, 3.34 and 3.88 Å. One O lies 0.79 Å along the normal and 0.73 Å sideways from a site of O, with 3 Sn at 2.08 (×2) and 2.09 Å. From it, that site's other neighbours are 1 Sn at 3.41 Å. One O lies 1.04 Å along the normal and 0.53 Å sideways from a site of O, with 1 O at 1.42 Å and 2 Sn at 2.13 and 2.25 Å. From it, that site's other neighbours are 1 Sn at 2.84 Å. Around a taken site of O, Sn–Sn has closed from 3.78 to 3.28 Å. Of the host's atoms, these have drawn apart: O–Sn from 2.22 to 2.67 Å. The sheet bends by 0.4 Å across the cell.", "largest_moments_μB": ["Sn 0.32", "Sn 0.23", "O 0.07", "O 0.06", "O 0.05", "O 0.05"], "Bader_charges_e": ["O -0.61", "O -1.35", "O -0.71"], "one_electron_levels_in_the_gap_eV": {"HSE06": ["0.06 (×2): up, filled, 60% on Sn, 40% on O", "0.40: up, filled, 59% on Sn, 41% on O", "3.93: up, empty, 71% on Sn, 29% on O", "0.03: down, filled, 59% on Sn, 41% on O", "0.07: down, filled, 60% on Sn, 40% on O", "0.10: down, filled, 60% on Sn, 40% on O", "1.53: down, empty, 62% on Sn, 38% on O", "3.94: down, empty, 71% on Sn, 29% on O"], "r²SCAN+rVV10 with spin–orbit coupling": ["0.04 (×2): filled", "0.09 (×2): filled", "0.13 (×2): filled", "0.36: filled", "1.01: empty"]}, "charge_correction_eV": 0.69, "nearest_atoms": ["O 0.93 -0.75 1.18", "O -2.13 3.10 0.81", "O 1.71 -1.93 1.26", "Sn 1.54 -3.04 -0.55", "Sn 1.44 0.23 -0.56", "O -0.48 1.10 -0.29", "Sn -0.25 2.42 1.34", "Sn -2.00 4.26 -0.91", "Sn -4.12 2.58 1.21", "Sn 3.89 -1.54 1.65", "O -3.82 0.96 -0.17", "Sn -2.15 0.57 -1.47", "O 3.56 0.07 0.30", "O -0.45 -3.51 -0.10", "O -4.12 4.43 -0.09", "O 3.69 -3.25 0.31", "O 0.14 4.22 0.16", "O -2.44 -1.32 -0.67", "O -1.90 6.13 0.11", "O 1.69 -5.02 0.18", "O 2.00 2.16 -0.07"]}, {"charge": -2, "method": "HSE06", "net_spin_μB": 0, "structure": "One O lies 0.49 Å along the normal and 0.83 Å sideways from a site of O, with 3 Sn at 2.10 (×2) and 2.14 Å. One O lies 0.63 Å inwards and 1.37 Å sideways from a site of Sn, with 1 O at 1.43 Å and 1 Sn at 2.08 Å. From it, that site's other neighbours are 2 O at 3.30 and 3.71 Å. One O lies 0.88 Å along the normal and 0.70 Å sideways from a site of O, with 3 Sn at 2.09 Å. From it, that site's other neighbours are 1 Sn at 3.54 Å. Of the host's atoms, these have drawn apart: O–Sn from 2.22 to 2.80 Å and O–Sn from 2.22 to 2.89 Å. The sheet bends by 0.3 Å across the cell.", "Bader_charges_e": ["O -1.34", "O -0.64", "O -1.35"], "one_electron_levels_in_the_gap_eV": {"HSE06": ["0.02: filled, 63% on Sn, 37% on O", "0.07: filled, 60% on Sn, 40% on O", "0.13 (×2): filled, 60% on Sn, 40% on O", "0.46: filled, 54% on Sn, 46% on O", "3.94: empty, 71% on Sn, 29% on O"], "r²SCAN+rVV10 with spin–orbit coupling": ["0.03 (×2): filled", "0.07 (×2): filled", "0.15 (×4): filled", "0.20 (×2): filled", "0.57 (×2): filled"]}, "charge_correction_eV": 2.86, "nearest_atoms": ["O 0.25 0.33 -0.55", "O 1.77 -1.62 0.55", "O -1.32 2.16 0.87", "O 2.62 -2.76 0.55", "Sn 2.15 -0.47 -1.14", "Sn -1.20 3.27 -0.88", "Sn -3.30 1.59 1.22", "Sn 0.60 1.40 1.23", "Sn -1.42 -0.36 -1.61", "O -3.04 0.08 -0.27", "O -3.36 3.41 -0.04", "O 0.91 3.32 0.16", "O 0.37 -4.47 -0.34", "O 2.79 1.33 -0.20", "O -1.67 -2.21 -0.70", "O 4.59 -0.71 0.20", "Sn 4.61 -2.49 1.34", "Sn 2.36 -4.19 -1.04", "O -1.18 5.15 0.13"], "next_states_found": [{"higher_by_eV": {"HSE06": 0.13}, "net_spin_μB": 0, "structure": "One O lies 0.82 Å along the normal and 0.52 Å sideways from a site of O, with 3 Sn at 2.08 and 2.10 (×2) Å. One O lies 0.37 Å from the sheet's middle plane, with 1 O at 1.43 Å and 1 Sn at 2.08 Å. A site of Sn is empty, and around it O–O is 2.99 and 3.10 Å, against 2.67 Å in the perfect sheet. Those two sites are 2.22 Å apart. Of the host's atoms, these have drawn apart: O–Sn from 2.22 to 2.71 Å and O–Sn from 2.22 to 2.95 Å. The sheet bends by 0.3 Å across the cell."}]}], "lowest_neutral_shapes_of_the_search": [{"method": "r²SCAN+rVV10, roughly, in the small cell", "above_the_lowest_eV": 0.0, "net_spin_μB": 0, "structure": "One O lies 0.26 Å outwards and 1.29 Å sideways from a site of Sn, with 1 O at 1.46 Å and 1 Sn at 2.05 Å. From it, that site's other neighbours are 3 O at 2.85, 3.46 and 4.15 Å. One O lies 0.70 Å along the normal and 0.65 Å sideways from a site of O, with 3 Sn at 2.05, 2.08 and 2.11 Å. From it, that site's other neighbours are 4 O at 2.55, 2.62, 2.79 and 2.83 Å and 1 Sn at 3.25 Å. One O lies 1.40 Å along the normal and 0.57 Å sideways from a site of O, with 1 O at 1.46 Å and 2 Sn at 2.09 and 2.35 Å. From it, that site's other neighbours are 4 O at 2.64, 2.94, 3.10 and 4.08 Å and 1 Sn at 2.79 Å. Of the host's atoms, these have drawn together: Sn–Sn from 3.76 to 2.96 Å. Of the host's atoms, these have drawn apart: O–Sn from 2.21 to 2.71 Å. The sheet bends by 0.5 Å across the cell."}, {"method": "r²SCAN+rVV10, roughly, in the small cell", "above_the_lowest_eV": 0.0, "net_spin_μB": 0, "structure": "One O lies 0.29 Å outwards and 1.36 Å sideways from a site of Sn, with 1 O at 1.46 Å and 1 Sn at 2.05 Å. From it, that site's other neighbours are 3 O at 2.88, 3.46 and 4.21 Å. One O lies 1.42 Å along the normal and 0.57 Å sideways from a site of O, with 1 O at 1.46 Å and 2 Sn at 2.10 and 2.34 Å. From it, that site's other neighbours are 4 O at 2.62, 2.96, 3.11 and 4.08 Å and 1 Sn at 2.77 Å. Those two sites are 2.21 Å apart. Of the host's atoms, these have drawn together: Sn–Sn from 3.76 to 2.92 Å. Of the host's atoms, these have drawn apart: O–Sn from 2.21 to 2.69 Å. The sheet bends by 0.5 Å across the cell."}, {"method": "r²SCAN+rVV10, roughly, in the small cell", "above_the_lowest_eV": 0.01, "net_spin_μB": 0, "structure": "One O lies 0.26 Å outwards and 1.21 Å sideways from a site of Sn, with 1 O at 1.45 Å and 1 Sn at 2.05 Å. From it, that site's other neighbours are 3 O at 2.90, 3.43 and 4.08 Å. One O lies 0.81 Å along the normal and 0.60 Å sideways from a site of O, with 3 Sn at 2.09 (×2) and 2.11 Å. From it, that site's other neighbours are 3 O at 2.57, 2.67 and 2.92 Å and 1 Sn at 3.38 Å. One O lies 0.45 Å along the normal and 0.78 Å sideways from a site of O, with 3 Sn at 2.09 and 2.12 (×2) Å. From it, that site's other neighbours are 3 O at 2.69, 2.83 and 2.87 Å and 1 Sn at 3.20 Å. One O lies 1.39 Å along the normal and 0.60 Å sideways from a site of O, with 1 O at 1.45 Å and 2 Sn at 2.10 and 2.36 Å. From it, that site's other neighbours are 4 O at 2.64, 2.93, 3.11 and 4.13 Å and 1 Sn at 2.78 Å. Of the host's atoms, these have drawn together: Sn–Sn from 3.76 to 2.96 Å. Of the host's atoms, these have drawn apart: O–Sn from 2.21 to 2.69 Å. The sheet bends by 0.5 Å across the cell."}, {"method": "r²SCAN+rVV10, roughly, in the small cell", "above_the_lowest_eV": 1.17, "net_spin_μB": 0, "structure": "One O lies 0.34 Å inwards and 0.47 Å sideways from a site of Sn, with 2 O at 1.44 Å. From it, that site's other neighbours are 2 O at 2.95 Å. Around a taken site of Sn, O–O has closed from 2.66 to 2.29 Å. The sheet bends by 0.2 Å across the cell."}], "the_same_neutral_atoms_as_another_defect": {"lower_by_eV": {"HSE06": 3.68, "r²SCAN+rVV10": 3.67}, "method": "HSE06", "net_spin_μB": 0, "structure": "One Sn lies 0.95 Å inwards and 0.46 Å sideways from a site of Sn, with 5 O at 1.99, 2.01, 2.04 (×2) and 2.10 Å and 3 Sn at 2.98, 3.30 and 3.34 Å. One O lies 1.55 Å along the normal and 0.27 Å sideways from a site of O, with 2 Sn at 1.99 Å. From it, that site's other neighbours are 1 Sn at 3.96 Å. One Sn lies 0.95 Å inwards and 0.46 Å sideways from a site of Sn, with 5 O at 1.99, 2.01, 2.04 (×2) and 2.10 Å and 3 Sn at 2.98, 3.30 and 3.34 Å. One O lies 1.17 Å along the normal and 0.12 Å sideways from a site of O, with 3 Sn at 2.05 (×2) and 2.28 Å. A site of Sn is empty, and around it O–O is 2.99 Å, against 2.67 Å in the perfect sheet. The sheet bends by 0.4 Å across the cell."}, "run_times": ["r²SCAN+rVV10 single point in our DFT code (64 atoms): 26 s on 4 vCPUs (AMD EPYC).", "r²SCAN+rVV10 rough relaxations of the search, up to eight in turn, in our DFT code, 17 runs (64 atoms): 85 to 2,077 s each on 4 vCPUs (AMD EPYC, Intel Xeon).", "relaxations with a learned potential, and not DFT (64 atoms): 12 s on one shared H100.", "relaxations with the learned potential PET-MAD, and not DFT (64 atoms): 213 s on 16 vCPUs (AMD EPYC).", "r²SCAN+rVV10 single point in our DFT code, 7 runs (100 atoms): 32 to 76 s each on 16 vCPUs (AMD EPYC, Intel Xeon).", "r²SCAN+rVV10 relaxation in our DFT code, 11 runs (100 atoms): 65 to 508 s each on 16 vCPUs (AMD EPYC, Intel Xeon).", "HSE06 single point in our DFT code (100 atoms): 16 s on one H200.", "HSE06 relaxation in our DFT code, 15 runs (100 atoms): 12 to 27 s each on one H200.", "r²SCAN+rVV10 search for a lower electronic state in our DFT code, 8 runs (100 atoms): 96 to 320 s each on 16 vCPUs (AMD EPYC, Intel Xeon).", "HSE06 search for a lower electronic state in our DFT code, 6 runs (100 atoms): 27 to 34 s each on one H200.", "HSE06 relaxation in our DFT code (100 atoms): 45 s on one H100.", "screened hybrid single point in our DFT code (100 atoms): 31 s on one H200.", "screened hybrid single point with a search for a lower electronic state in our DFT code, 5 runs (100 atoms): 34 to 86 s each on one H200.", "rev-vdW-DF2 single point in our DFT code (100 atoms): 28 s on 16 vCPUs (AMD EPYC).", "rev-vdW-DF2 relaxation with a search for a lower electronic state in our DFT code, 5 runs (100 atoms): 73 to 189 s each on 16 vCPUs (AMD EPYC, Intel Xeon).", "r²SCAN+rVV10 spin–orbit single point in our DFT code (100 atoms): 14 s on one H100.", "r²SCAN+rVV10 spin–orbit single point with a search for a lower electronic state in our DFT code, 5 runs (100 atoms): 10 to 23 s each on one H200.", "HSE06 search for a lower electronic state in our DFT code, 2 runs (100 atoms): 845 to 1,216 s each on 16 vCPUs (AMD EPYC)."]}